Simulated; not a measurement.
{"formula": "V2FeGa", "space_group": "F-43m", "property": "plasma frequency and Fermi velocity", "method": {"name": "r²SCAN", "program": "The DFT code and BoltzTraP2 26.3.1", "known_error": "In our tests on 28 metals, its plasma frequencies missed the measured ones by 13% in the median and were mostly too high, most of all in the magnets Fe and FeSn, at 1.7 and 2.6 times the measured."}, "notes": ["BoltzTraP2 interpolated the bands from 328 irreducible k-points. The sums over the Fermi surface are at 300 K, without spin–orbit coupling. The plasma frequency is Drude's, unscreened. All electrons are taken to have one mean free path λ, which isn't calculated. Correlations that make electrons heavier are left out.", "These are the figures of the magnetic order that is given, and can change much with that order.", "The remaining notes are on the crystal's structure and ground state.", "r²SCAN puts the magnetic metals Cr, Fe and Co too low in energy beside many of their compounds, so one that has been made can seem unstable, most of all where that element is among its competing phases.", "r²SCAN can give a metal moments that are too large, or that the real one lacks, and can choose the wrong order.", "r²SCAN's large moments on V made several metals' volumes over 5% too large in our tests."], "values": {"plasma_frequency_eV": 1.5, "rms_fermi_velocity_1e5_m_per_s": 3.13, "resistivity_times_mean_free_path_1e-16_ohm_m2": 69.3, "spin_polarisation_of_current_percent": -24}, "structure": {"cell": {"a": 5.922}, "sites": [["V", "4a", 0, 0, 0], ["V", "4c", 0.25, 0.25, 0.25], ["Fe", "4b", 0.5, 0.5, 0.5], ["Ga", "4d", 0.75, 0.75, 0.75]], "relaxed_in": "r²SCAN", "starting_structure": "a calculated one from the Open Quantum Materials Database"}, "ground_state": {"method": "r²SCAN", "program": "dft", "energy_above_hull_meV_per_atom": 41, "magnetic_order": "ferrimagnetic"}, "notes_on_the_results": {"notes": ["The mean plasma frequency is 0.93 eV for the majority spin and 1.18 eV for the minority spin, which add in squares. In these sums the two spins have 0.04 and 0.07 states per eV and atom, with root-mean-square velocities of 3.28 and 3.04 × 10⁵ m/s. With one relaxation time, the current's spin polarisation is 24%, in favour of the minority spin."]}, "run_times": {"this_property": ["r²SCAN single point with band energies, 5 runs (4 atoms, 16×16×16 k-mesh, spin-polarised): from 22 s (bands at 56 k-points) to 56 s (bands at 320 k-points) on 4 vCPUs (Intel Xeon), summing to 3.0 min.", "BoltzTraP2, band interpolation and Boltzmann transport, 3 runs (4 atoms, 7 bands): from 4 s (56 irreducible k-points) to 5 s (328 irreducible k-points) on 4 vCPUs (AMD EPYC), summing to 13 s.", "Together these used 13 vCPU-minutes."]}}